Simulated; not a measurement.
{"formula": "Sc8CP3S4", "space_group": "R-3m", "property": "relaxed structure and formation energy", "method": {"name": "r²SCAN", "program": "dft", "known_error": "On compounds other than oxides and halides in our tests, it missed measured formation enthalpies by 0.06 eV per atom and volumes by 1.6% on average. Its competing phases and elements may have used any of our builds. Put on one zero, their energies agreed within 0.13 meV per atom in nine of ten, but about one magnetic run in fifty ended in another state."}, "notes": ["A learned potential took the relaxation's first steps, and DFT finished it. No distortion of lower symmetry was looked for, except any that an order of spins or orbitals brings, so the crystal may be unstable against one.", "The hull is built from a list of measured and predicted phases of these elements, in the same method. Most of those were relaxed by a learned potential and then loosely by DFT, which in a few left the potential's cell as it was.", "In our tests the cohesive energies of 22 transition metals missed by 0.4 eV per atom on average, and a compound carries its elements' errors in proportion.", "The states at the Fermi level are averaged over about 0.1 eV.", "A label such as Sc1 counts that element's sites, in the structure's order.", "Our list of phases has no other structure of this formula, so none was compared."], "structure": {"cell": {"a": 7.335, "c": 18.099}, "sites": [["Sc", "6c", 0, 0, 0.2528], ["Sc", "18h", 0.1553, 0.8447, 0.0754], ["C", "3a", 0, 0, 0], ["P", "9e", 0.5, 0, 0], ["S", "3b", 0, 0, 0.5], ["S", "9d", 0.5, 0, 0.5]], "relaxed_in": "r²SCAN", "before_relaxation": {"source": "a calculated one from the Alexandria database", "space_group": "R-3m", "cell": {"a": 7.344, "c": 18.138}, "sites": [["Sc", "6c", 0, 0, 0.2527], ["Sc", "18h", 0.1551, 0.8449, 0.0753], ["C", "3a", 0, 0, 0], ["P", "9e", 0.5, 0, 0], ["S", "3b", 0, 0, 0.5], ["S", "9d", 0.5, 0, 0.5]]}}, "values": {"formation_energy_eV_per_atom": -1.842, "energy_above_hull_meV_per_atom": 28, "cohesive_energy_eV_per_atom": 5.71, "band_gap_eV": 0.0, "states_at_fermi_level_per_eV_per_atom": 0.33, "unenhanced_sommerfeld_coefficient_mJ_per_K2_per_mol_of_atoms": 0.77, "density_g_per_cm3": 3.5, "volume_Å3_per_atom": 17.57, "magnetic_order": "none", "dimensions_of_bonding": 3, "is_polar": false, "nearest_neighbours_Å": {"Sc–C": 2.4, "Sc–P": 2.57, "Sc–S": 2.63}, "neighbours": {"Sc1": "3 P at 2.57 Å, 3 S at 2.63 Å and 12 Sc (3 at 3.62, 6 at 3.67 and 3 at 3.77 Å) [ScP₃S₃ octahedron]", "Sc2": "1 C at 2.40 Å, 2 P at 2.58 Å, 3 S (2 at 2.63 and 1 at 2.80 Å) and 8 Sc at 3.37 to 3.77 Å [ScCP₂S₃ octahedron, angles 85 to 95°]", "C": "6 Sc at 2.40 Å", "P": "6 Sc (2 at 2.57 and 4 at 2.58 Å)", "S1": "6 Sc at 2.80 Å", "S2": "6 Sc at 2.63 Å"}, "lowest_mixture_of_other_formulas": [{"formula": "Sc3CS2", "space_group": "C2/m", "share_of_atoms": 0.375, "formation_energy_eV_per_atom": -1.777, "structure_is_by_analogy": true}, {"formula": "Sc3P2S", "space_group": "Immm", "share_of_atoms": 0.375, "formation_energy_eV_per_atom": -1.899, "structure_is_from": "OQMD"}, {"formula": "Sc2PS", "space_group": "R-3m", "share_of_atoms": 0.25, "formation_energy_eV_per_atom": -1.966, "structure_is_by_analogy": true}], "energy_above_that_mixture_meV_per_atom": 28}, "notes_on_the_results": {"notes": ["Through its 3 P and 3 S, Sc1 shares edges with 12 Sc, and corners with 6 Sc (Sc–P/S–Sc 180°). Through its 1 C, 2 P and 3 S, Sc2 shares edges with 12 Sc, and corners with 6 Sc (Sc–C/P/S–Sc 180°).", "The formation energy is relative to hcp Sc (ferromagnetic in r²SCAN, unlike the real metal; the moments lower that metal by about 40 meV per Sc atom), graphite, black P (measured enthalpies usually start from red P or else from white P, which lies higher) and orthorhombic S₈.", "No lower state came from starting with parallel spins."]}, "run_times": {"relaxation_and_ground_state": ["The learned potential PET-MAD, first guess at the structure, which DFT may not use (16 atoms): 11 s on 4 vCPUs (AMD EPYC).", "r²SCAN single point, 4 runs (16 atoms): from 10 s (5×5×5 k-mesh, light settings) to 18 s (5×5×5 k-mesh, spin-polarised, light settings) on 4 vCPUs (AMD EPYC), summing to 60 s.", "r²SCAN single point (16 atoms, 9×9×9 k-mesh): 16 s on 16 vCPUs (AMD EPYC).", "r²SCAN relaxation (16 atoms, 5×5×5 k-mesh, 5 steps): 8 s on 16 vCPUs (AMD EPYC).", "r²SCAN single point with band energies (16 atoms, 196 k-points, bands at 101 k-points): 14 s on 16 vCPUs (AMD EPYC).", "Together these used 15 vCPU-minutes."]}}